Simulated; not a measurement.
{"formula": "Zr3Ru2Ag", "space_group": "P4/mmm", "property": "Mössbauer parameters", "of": {"nucleus": "99Ru"}, "method": {"name": "r²SCAN", "program": "dft", "known_error": "In our tests its isomer shifts missed 11 measured ones by 0.06 mm/s on average, of a range of 1.9."}, "notes": ["The parameters are for atoms at rest. Velocities are for the γ ray of 89.4 keV. The coupling is eQVzz, for the excited level's tabulated quadrupole moment Q of +231 mb (Stone, IAEA, INDC(NDS)-0833, 2021).", "The isomer shift is against Ru metal, from the density at the nucleus by a straight line that is fitted to the measured shifts of 11 sites. Four of those are complex ions, which we calculated in salts of our own choice. We haven't compared this nucleus's calculated couplings with measured ones."], "caution": "Some of these results are doubtful; see the notes after them.", "structure": {"cell": {"a": 3.247, "c": 10.405}, "sites": [["Zr", "1a", 0, 0, 0], ["Zr", "2g", 0, 0, 0.3144], ["Ru", "2h", 0.5, 0.5, 0.1591], ["Ag", "1d", 0.5, 0.5, 0.5]], "relaxed_in": "r²SCAN", "starting_structure": "a calculated one from the Alexandria database"}, "values": {"sites": {"Ru": {"isomer_shift_mm_per_s": 0.01, "quadrupole_coupling_mm_per_s": -0.06, "Vzz_1e21_V_per_m2": -0.74, "asymmetry": 0, "Vzz_axis": "along c"}}}, "ground_state": {"method": "r²SCAN", "program": "dft", "energy_above_hull_meV_per_atom": 61, "magnetic_order": "none"}, "notes_on_the_results": {"notes": ["At Ru, a coarser mesh of k-points changes the quadrupole coupling by 0.01 mm/s.", "By Löwdin's projections, Ru's d orbitals hold 7.42 electrons, and dxy + dx²−y² − (dxz + dyz)/2 − dz² is −0.04, with z along the axis of Vzz. These counts move charge from anions to cations, so they compare only between sites with like neighbours, and to about 0.03 electron. A positive imbalance makes Vzz more positive, but uneven p orbitals, which aren't counted, often outweigh it."]}, "run_times": {"this_property": ["r²SCAN single point with electric field gradients (6 atoms, 3,610 k-points): 14 s on 16 vCPUs (AMD EPYC).", "r²SCAN single point with electric field gradients (6 atoms, 1,734 k-points): 21 s on 4 vCPUs (AMD EPYC).", "r²SCAN single point (6 atoms, 768 k-points): 17 s on 4 vCPUs (AMD EPYC).", "Together these used 6.3 vCPU-minutes."]}}